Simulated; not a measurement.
{"formula": "CuInHfS4", "space_group": "Imma", "property": "point defect", "of": {"defect": "Tb on In's site"}, "method": {"name": "HSE06 supercell at one k-point, with the atoms held where r²SCAN left them after a search in PBEsol, and corrected for its size, with the 4f electrons of Tb held in the core, as many as Tb³⁺ has", "program": "VASP 6.6.1, with our DFT code for the band gap and the permittivities, and pydefect 0.10.1 for the correction", "known_error": "This sort of defect wasn't checked systematically, but donors' levels deeper than 0.1 eV were 0.3 eV from measured ones on average, and anion vacancies' 0.5 eV; any level at which the 4f shell of Tb gains or loses an electron is missing, and so is any charge that needs one."}, "notes": ["Charges from +2 to −2 were calculated, in a supercell of 56 atoms whose images lie 10.4 Å apart. There, at one mean-value k-point, away from Γ, VASP relaxed 15 defect structures with PBEsol, and then, with r²SCAN, the best at each charge that the defect held. A relaxation stops, often at its first step in the second functional, once it is predicted to gain under 4 meV more in the first or 8 meV in the second, and that gain is counted. One that runs out of steps may have up to 50 meV left. The size correction (after Kumagai and Oba) uses a static permittivity of 16 to 31 by axis, from our DFT code's perturbation theory with r²SCAN. That functional gives this crystal a direct gap of only 0.54 eV, so the permittivity is a rough one, from a coarse k-mesh that avoids the points of high symmetry.", "VASP then ran HSE06 on one of the defect's structures and on the perfect cell, with the atoms held. Those are the states that were stable in r²SCAN or might become so, and the hybrid hasn't tested any other charge. The valence-band top is the perfect cell's highest level, moved by r²SCAN's step from its k-point to the true top, and the gap of 1.3 eV is HSE06's by our DFT code. These values leave out spin–orbit coupling, which hardly changes the ground state's gap.", "The 4f electrons of Tb are held in the core, so any band edge, level or trapping that they would bring is left out.", "An electron that might trap itself beside it wasn't sought. Only the nearest neighbours are listed, so longer bonds may be left out.", "The remaining notes are on the crystal's structure and ground state.", "r²SCAN puts Cu's and Ag's filled d levels too high, so such a compound's gap is typically 0.6 to 1.1 eV too narrow, and can close."], "values": {"host_band_gap_eV": 1.3, "stable_charges": [0], "transition_levels": []}, "structure": {"cell": {"a": 7.321, "b": 7.398, "c": 10.643}, "sites": [["Cu", "4e", 0, 0.25, 0.6203], ["In", "4a", 0, 0, 0], ["Hf", "4c", 0.25, 0.25, 0.25], ["S", "8h", 0, 0.0093, 0.2546], ["S", "8i", 0.2469, 0.25, 0.0085]], "relaxed_in": "r²SCAN", "starting_structure": "a calculated one from the Alexandria database"}, "ground_state": {"method": "r²SCAN", "program": "our DFT code", "energy_above_hull_meV_per_atom": 26, "magnetic_order": "none"}, "notes_on_the_results": {"notes": ["The defect is neutral at every Fermi level, with no level found in the gap. No positive state was found to be stable in the gap. No negative state was found to be stable in the gap.", "Counting from the valence-band top, the study from r²SCAN's energies, in the same gap, has no level in the gap.", "At a charge of 0, it has 6 S at 2.71 to 2.75 Å, where In had 6 S at 2.59 to 2.71 Å."]}, "run_times": {"this_property": ["Our DFT code, r²SCAN single point (14 atoms, 45 k-points): 16 s on 4 vCPUs (Intel Xeon).", "Our DFT code, HSE06 single point (14 atoms, 4×4×4 k-mesh): 1.7 min on 16 vCPUs (Intel Xeon).", "Our DFT code, r²SCAN single point with band energies (14 atoms, 4×4×4 k-mesh, bands at 4 k-points): 14 s on 4 vCPUs (Intel Xeon).", "Our DFT code, r²SCAN DFPT permittivity and Born charges with their ground state (14 atoms, 3×3×3 k-mesh): 4.8 min on 16 vCPUs (Intel Xeon).", "Our DFT code, r²SCAN DFPT Γ-point phonons with their ground state (14 atoms, 3×3×3 k-mesh): 13 min on 16 vCPUs (Intel Xeon).", "pydefect, finite-size charge corrections, 12 runs: 2 to 3 s each on 4 vCPUs, summing to 32 s.", "Its runs, timed or not, include those on the perfect crystal, and the semilocal search for the defect's structures."]}}